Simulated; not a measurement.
{"formula": "FeNiPt2", "space_group": "I4/mmm", "property": "band gap", "method": {"name": "HSE06, without phonons or spin–orbit coupling", "program": "dft", "known_error": "In our tests HSE06 closed several narrow gaps, of up to 0.3 eV, and an optical one of 0.75 eV. A zero can also be false where the real crystal has a lower symmetry."}, "notes": ["The remaining notes are on the crystal's structure and ground state.", "r²SCAN puts the magnetic metals Cr, Fe and Co too low in energy beside many of their compounds, so one that has been made can seem unstable, most of all where that element is among its competing phases.", "r²SCAN can give a metal moments that are too large, or that the real one lacks, and can choose the wrong order."], "caution": "The crystal's structure or ground state is in some doubt; see the notes after the results.", "values": {"band_gap_eV": 0.0}, "structure": {"cell": {"a": 3.862, "c": 7.248}, "sites": [["Fe", "2a", 0, 0, 0], ["Ni", "2b", 0, 0, 0.5], ["Pt", "4d", 0, 0.5, 0.25]], "relaxed_in": "r²SCAN", "starting_structure": "a calculated one from the Alexandria database"}, "ground_state": {"method": "r²SCAN", "program": "dft", "energy_above_hull_meV_per_atom": 17, "band_gap_eV": 0.0, "band_gap_with_spin_orbit_eV": 0.0, "magnetic_order": "ferromagnetic"}, "notes_on_the_results": {"notes": ["Neither spin has a gap at the Fermi level in HSE06.", "The remaining notes are on the crystal's structure and ground state.", "The crystal lies 17 meV per atom above another structure of this formula, one from the Materials Project in space group P4/mmm."]}, "run_times": {"this_property": ["HSE06 single point with band energies (4 atoms, 245 k-points, bands at 12 k-points, spin-polarised): 45 min on 16 vCPUs (AMD EPYC).", "HSE06 single point (4 atoms, 245 k-points, spin-polarised): 48 min on 16 vCPUs (AMD EPYC).", "Together these used 25 vCPU-hours."]}}